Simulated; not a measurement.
{"formula": "MnPd8Zn2", "space_group": "C2/m", "property": "altermagnetism and spin splitting", "method": {"name": "r²SCAN", "program": "dft", "known_error": "Its classing of a given order agreed with a second analysis for all 137 antiferromagnets in our tests, so it is as sure as the calculated order and structure."}, "notes": ["The remaining notes are on the crystal's structure and ground state.", "A non-collinear magnetic order, of which none was calculated, may be lower.", "r²SCAN can give a metal moments that are too large, or that the real one lacks, and can choose the wrong order."], "values": {"is_altermagnet": false, "largest_spin_moment_within_a_sphere_μB": 4.18}, "structure": {"cell": {"a": 13.697, "b": 3.988, "c": 6.178, "beta": 107.5}, "sites": [["Mn", "2a", 0, 0, 0], ["Pd", "4i", 0.0993, 0, 0.4619], ["Pd", "4i", 0.1798, 0, 0.9203], ["Pd", "4i", 0.3559, 0, 0.8003], ["Pd", "4i", 0.4561, 0, 0.2702], ["Zn", "4i", 0.2762, 0, 0.3522]], "relaxed_in": "r²SCAN", "starting_structure": "a calculated one from the Alexandria database"}, "ground_state": {"method": "r²SCAN", "program": "dft", "energy_above_hull_meV_per_atom": 22, "magnetic_order": "antiferromagnetic"}, "notes_on_the_results": {"notes": ["In the calculated order, spins are parallel out to 3.99 Å, and opposed in all of the Mn–Mn pairs at 6.18 Å and in none at 7.13 Å. The real crystal's pattern can be another.", "It isn't an altermagnet, since a translation takes one spin's atoms to the other's, which makes the two spins' bands the same at every k-point. None of the orders that were searched is one."]}}